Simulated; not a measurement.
{"material": "amorphous As₁₇Te₆₄Se₁₉", "nominal_atomic_percent": {"As": 17.0, "Se": 19.0, "Te": 64.0}, "how_its_cells_were_made": "A learned potential (a NEP) cooled 6 melts of about 100 atoms (starting temperature 1200 K) at 0.7 K/ps, under 0.3 GPa, and another, PET-MAD, annealed them. VASP, in r²SCAN+rVV10 without spin, then relaxed each glass's atoms and volume at 0 K. The melts were cooled under a load, which was chosen to bring six trial glasses near their measured densities. So fast a quench leaves more disorder than a real glass has, and the composition may really crystallise or unmix.", "cell": "Number 5 of 6. One cell's values scatter about the glass's.", "atoms_in_the_cell": {"As": 16, "Se": 19, "Te": 63}, "structure": {"method": "A learned potential's quench, last relaxed in r²SCAN+rVV10 by our DFT code.", "cubic_cell_side_angstrom": 14.966, "positions_angstrom": {"As": [[4.37, 14.63, 7.23], [11.27, 11.44, 12.87], [3.77, 10.24, 5.88], [10.31, 4.18, 11.33], [11.38, 6.97, 7.28], [7.74, 5.85, 6.6], [12.12, 13.12, 14.48], [5.69, 3.35, 13.12], [3.13, 12.13, 8.58], [12.79, 9.0, 14.96], [3.02, 13.9, 5.26], [8.34, 7.32, 4.65], [13.82, 5.6, 0.58], [7.46, 0.77, 2.66], [7.23, 1.41, 0.26], [2.83, 6.4, 4.04]], "Se": [[2.71, 1.16, 8.16], [12.48, 9.92, 9.33], [13.07, 8.28, 12.66], [5.13, 8.51, 5.1], [12.66, 3.68, 14.57], [14.08, 4.96, 3.76], [9.24, 2.0, 11.74], [9.54, 5.49, 13.17], [6.08, 10.62, 10.97], [14.89, 11.87, 11.93], [5.2, 2.74, 0.42], [1.0, 0.98, 6.55], [3.26, 7.15, 1.75], [12.47, 0.07, 13.06], [7.95, 3.03, 3.49], [9.81, 5.18, 7.6], [4.73, 10.44, 8.08], [11.88, 6.97, 0.93], [10.65, 10.11, 14.82]], "Te": [[6.6, 5.92, 1.03], [14.2, 5.96, 9.19], [12.84, 3.68, 12.01], [13.91, 10.58, 5.64], [7.58, 6.38, 10.74], [5.13, 12.3, 4.74], [14.56, 12.17, 14.45], [10.41, 14.76, 6.15], [0.13, 1.56, 0.8], [11.68, 2.1, 2.68], [6.1, 1.63, 9.68], [1.54, 4.12, 3.69], [13.64, 0.6, 4.06], [10.17, 0.71, 8.82], [3.27, 7.08, 9.62], [6.99, 7.69, 8.39], [14.62, 13.29, 2.83], [8.16, 11.8, 10.06], [14.31, 7.81, 4.93], [3.85, 3.73, 6.52], [14.35, 0.7, 10.01], [1.6, 4.83, 10.05], [10.09, 8.96, 8.63], [4.0, 5.36, 12.88], [10.72, 3.28, 5.03], [8.89, 4.44, 1.53], [10.14, 7.42, 11.36], [1.39, 2.18, 13.39], [9.04, 12.77, 12.48], [12.25, 2.55, 8.83], [4.04, 11.66, 1.73], [4.99, 4.85, 4.17], [1.35, 13.95, 11.41], [10.92, 7.41, 4.75], [10.59, 11.99, 6.74], [7.24, 8.52, 1.61], [1.21, 8.59, 1.27], [0.03, 6.72, 13.44], [4.36, 1.44, 11.84], [9.75, 14.55, 2.12], [2.09, 14.62, 1.46], [1.78, 9.05, 10.79], [6.2, 14.06, 14.56], [2.21, 4.49, 14.78], [12.64, 10.98, 3.25], [7.79, 12.6, 1.46], [3.77, 0.72, 3.5], [4.09, 12.41, 11.0], [3.27, 11.44, 14.07], [12.0, 12.46, 9.29], [5.52, 4.16, 8.76], [14.32, 14.15, 7.72], [1.75, 10.67, 3.02], [0.81, 6.92, 7.03], [6.03, 1.32, 5.91], [13.24, 3.86, 6.06], [7.03, 9.45, 13.97], [9.7, 11.1, 3.98], [0.9, 10.63, 8.77], [7.54, 13.84, 5.83], [4.35, 8.94, 13.64], [7.59, 9.76, 5.47], [10.24, 1.07, 13.88]]}}, "density": {"method": "The volume that VASP's r²SCAN+rVV10 gave after the learned potential's quench.", "known_error": "It was about 4% under the measured density in 32 chalcogenide glasses and films.", "g_per_cm3": 5.32}, "thermal_conductivity": {"method": "Calculated by the harmonic theory of Allen and Feldman, in r²SCAN+rVV10 without spin, by our plane-wave PAW DFT code. That relaxed the cell's atoms again at its volume, to 0.003 eV/Å, and found its force constants by perturbation theory, at 300 eV and Γ. They were interpolated to 4×4×4 wavevectors, with the long-ranged forces of the Born charges. A mode's diffusivity sums its couplings to the others by the heat flux, and we gave that sum's delta function a Gaussian's standard deviation of 0.28 meV, which is four spacings of the lower half of the modes. The modes have Bose–Einstein statistics, and the structure is frozen at every temperature. Anharmonicity, the long free paths of sound waves, any electrons' heat and a film's interfaces are left out.", "known_error": "It usually reads low, and it failed its check on changes. For about 35 chalcogenide glasses and films at room temperature, it gave a median of about 0.75 of the measured value, and 0.6 to 1.15 for eight in ten. Most bulk selenides read about 0.7, as did Ge₂Sb₂Te₅, the best-measured film, while one laboratory's films and two Te-rich glasses mostly read high. It followed the changes among bulk Ge–Ga–Se glasses, but among like tellurides it did worse than assuming none. Other temperatures are unchecked, and many such glasses soften or crystallise below 600 K.", "at_300_k_w_per_m_k": 0.124, "along_x_y_and_z_at_300_k_w_per_m_k": [0.129, 0.127, 0.116], "by_temperature_w_per_m_k": {"100 K": 0.118, "150 K": 0.122, "200 K": 0.123, "250 K": 0.124, "300 K": 0.124, "400 K": 0.124, "500 K": 0.124, "600 K": 0.125}}, "dielectric_response": {"method": "Perturbation theory in r²SCAN+rVV10 by our DFT code, on one shifted k-point, with the ions' part from the harmonic modes at Γ. One soft mode can dominate that part in a cell.", "known_error": "These weren't checked against measurements, and defect levels in a quenched cell's gap can inflate them. In 99 chalcogenide cells the electronic constant was a median 6% above that of a method in VASP, and the static one 9%. In this cell, the program warned that the k-points may be too few for this response.", "electronic_dielectric_constant": 14.4, "static_dielectric_constant": 26.9, "mean_born_charges_e": {"As": 1.14, "Se": -1.46, "Te": 0.15}}, "run_times": ["r²SCAN+rVV10 relaxation, perturbation theory with a field and Allen–Feldman sums in our DFT code (98 atoms): 3,054 s on 16 vCPUs (AMD EPYC)."]}